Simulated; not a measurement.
{"material": "amorphous Ga₃₀In₁₀Te₆₀", "nominal_atomic_percent": {"Ga": 30.0, "In": 10.0, "Te": 60.0}, "how_its_cells_were_made": "A learned potential (a NEP) cooled 6 melts of about 100 atoms (starting temperature 1200 K) at 0.7 K/ps, under 0.3 GPa, and another, PET-MAD, annealed them. VASP, in r²SCAN+rVV10 without spin, then relaxed each glass's atoms and volume at 0 K. The melts were cooled under a load, which was chosen to bring six trial glasses near their measured densities. So fast a quench leaves more disorder than a real glass has, and the composition may really crystallise or unmix.", "cell": "Number 5 of 6. One cell's values scatter about the glass's.", "atoms_in_the_cell": {"Ga": 30, "In": 10, "Te": 60}, "structure": {"method": "A learned potential's quench, last relaxed in r²SCAN+rVV10 by our DFT code.", "cubic_cell_side_angstrom": 15.041, "positions_angstrom": {"Ga": [[1.43, 11.76, 0.53], [4.62, 2.29, 12.19], [7.17, 1.13, 0.06], [11.75, 11.66, 10.41], [7.97, 7.39, 9.11], [14.9, 13.2, 12.22], [5.04, 13.83, 5.45], [6.41, 4.83, 10.7], [0.81, 4.5, 4.21], [9.46, 8.58, 5.59], [12.99, 9.26, 12.5], [10.01, 14.12, 1.2], [12.16, 7.63, 8.68], [9.97, 4.75, 0.08], [8.28, 3.07, 3.02], [3.98, 7.59, 8.95], [6.12, 10.39, 11.15], [0.86, 8.04, 1.89], [2.16, 10.2, 11.81], [12.49, 10.98, 6.71], [7.23, 10.75, 0.48], [13.18, 1.89, 5.51], [0.14, 6.95, 13.45], [2.35, 4.37, 10.98], [0.51, 10.88, 3.55], [1.75, 4.97, 1.19], [12.41, 3.66, 8.28], [5.9, 9.81, 6.75], [11.1, 10.8, 3.67], [5.72, 2.04, 5.9]], "In": [[9.26, 1.35, 6.46], [8.14, 12.84, 12.01], [4.14, 13.29, 13.81], [13.29, 2.96, 1.21], [11.79, 0.97, 13.66], [8.44, 6.76, 2.68], [12.05, 0.09, 9.21], [4.34, 10.3, 3.08], [4.29, 0.57, 8.95], [2.37, 1.09, 5.48]], "Te": [[10.59, 4.09, 2.54], [13.65, 0.48, 11.59], [15.04, 5.19, 6.56], [6.74, 2.18, 10.68], [12.94, 5.51, 10.0], [11.15, 8.21, 3.62], [9.89, 11.5, 1.38], [11.26, 0.25, 4.92], [0.14, 4.45, 12.5], [1.12, 14.05, 14.38], [2.36, 7.17, 14.91], [1.89, 6.06, 9.07], [12.44, 4.48, 5.71], [0.21, 8.52, 11.3], [2.72, 13.6, 6.67], [11.09, 9.13, 10.63], [13.79, 8.81, 7.07], [8.07, 0.47, 2.48], [10.22, 2.31, 9.0], [2.35, 1.72, 10.97], [5.42, 13.02, 11.2], [14.19, 1.66, 7.94], [7.53, 10.04, 8.92], [12.66, 11.89, 12.92], [14.41, 5.82, 2.31], [3.21, 4.79, 3.33], [1.28, 3.0, 14.6], [12.51, 14.85, 1.07], [7.79, 3.65, 5.54], [5.98, 12.94, 0.91], [9.24, 7.2, 14.96], [0.19, 1.86, 3.79], [9.74, 13.18, 9.75], [8.11, 10.21, 13.03], [3.45, 9.67, 7.5], [3.63, 3.05, 7.09], [12.78, 7.44, 14.32], [9.96, 6.8, 7.46], [9.92, 11.19, 6.09], [2.02, 8.74, 4.15], [14.45, 10.18, 1.17], [4.61, 1.08, 14.55], [4.42, 4.93, 12.52], [5.93, 8.69, 1.36], [6.24, 11.63, 4.78], [11.76, 3.76, 13.49], [3.25, 10.54, 14.17], [9.1, 14.81, 13.76], [2.47, 12.55, 2.84], [4.7, 0.82, 3.74], [6.87, 14.95, 7.21], [6.33, 4.22, 1.65], [5.92, 5.92, 8.28], [1.56, 12.32, 10.46], [13.37, 12.63, 8.57], [6.94, 7.91, 5.24], [7.66, 3.62, 14.35], [13.41, 12.13, 4.46], [8.32, 6.41, 11.45], [4.3, 8.54, 11.42]]}}, "density": {"method": "The volume that VASP's r²SCAN+rVV10 gave after the learned potential's quench.", "known_error": "It was about 4% under the measured density in 32 chalcogenide glasses and films.", "g_per_cm3": 5.32}, "thermal_conductivity": {"method": "Calculated by the harmonic theory of Allen and Feldman, in r²SCAN+rVV10 without spin, by our plane-wave PAW DFT code. That relaxed the cell's atoms again at its volume, to 0.003 eV/Å, and found its force constants by perturbation theory, at 420 eV and Γ. They were interpolated to 4×4×4 wavevectors. The long-ranged forces of the Born charges are left out in this cell, where the filled and empty levels at that k-point, which may be a defect's, lie within 0.5 eV, and the levels there are smeared by 0.05 eV. A mode's diffusivity sums its couplings to the others by the heat flux, and we gave that sum's delta function a Gaussian's standard deviation of 0.34 meV, which is four spacings of the lower half of the modes. The modes have Bose–Einstein statistics, and the structure is frozen at every temperature. Anharmonicity, the long free paths of sound waves, any electrons' heat and a film's interfaces are left out.", "known_error": "It usually reads low, and it failed its check on changes. For about 35 chalcogenide glasses and films at room temperature, it gave a median of about 0.75 of the measured value, and 0.6 to 1.15 for eight in ten. Most bulk selenides read about 0.7, as did Ge₂Sb₂Te₅, the best-measured film, while one laboratory's films and two Te-rich glasses mostly read high. It followed the changes among bulk Ge–Ga–Se glasses, but among like tellurides it did worse than assuming none. Other temperatures are unchecked, and many such glasses soften or crystallise below 600 K.", "at_300_k_w_per_m_k": 0.138, "along_x_y_and_z_at_300_k_w_per_m_k": [0.137, 0.132, 0.145], "by_temperature_w_per_m_k": {"100 K": 0.128, "150 K": 0.134, "200 K": 0.136, "250 K": 0.137, "300 K": 0.138, "400 K": 0.138, "500 K": 0.139, "600 K": 0.139}}, "run_times": ["r²SCAN+rVV10 relaxation, perturbation theory and Allen–Feldman sums in our DFT code (100 atoms): 3,759 s on 16 vCPUs (AMD EPYC)."]}